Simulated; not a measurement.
{"formula": "Ti2Zn", "space_group": "Cmcm", "property": "optical response and colour of a metal", "method": {"name": "r²SCAN", "program": "dft", "known_error": "In our tests on 21 metals, its reflectance near 633 nm missed the measured one by 4 percentage points in the median, but by 19 to 28 in copper, TiN and AuAl₂, and in an earlier test by 38 in VN."}, "notes": ["The spectrum is that of independent particles, without local fields or spin–orbit coupling. The free electrons' damping isn't calculated, but taken as 0.1 eV. The transitions between bands are smeared by 0.1 eV, and their lifetimes, which would smooth peaks and dips, are left out.", "A reflectance is a flat surface's at normal incidence, and the colour is that of its mirror reflection in daylight. They and ε are means over polarisations. The film is free-standing and has that mean ε, and the sunlight is AM1.5G. The sphere is far smaller than the wavelength, and a value for a range is a mean over photon energy. The dip is the lowest clear local minimum from 390 to 750 nm, and its place is only rough.", "These are the figures of the magnetic order that is given, and can change much with that order. The plasma energy and colour can be far off if the moments are false.", "The lowest plasmon is taken as the first energy at which ε₁ rises through zero with an ε₂ under 2, or under 5 if that zero is sharp. The strongest peak of energy loss can lie far higher. Over 8 eV ε₁ often grazes zero, so the plasmon can be many eV wide, and another zero could have counted. Its energy hasn't been tested against measurement.", "The remaining notes are on the crystal's structure and ground state.", "r²SCAN can give a metal moments that are too large, or that the real one lacks, and can choose the wrong order."], "caution": "The crystal's structure or ground state is in some doubt; see the notes after the results.", "values": {"unscreened_plasma_energy_of_free_electrons_eV": 2.88, "least_unscreened_plasma_energy_over_polarisations_eV": 1.44, "polarisation_of_plasmon_and_onset": "along a", "lowest_plasmon_eV": 15.71, "interband_onset_eV": null, "reflectance_percent": {"450 nm": 52, "550 nm": 56, "633 nm": 57, "650 nm": 57}, "permittivity_at_633_nm": {"ε1": 0.43, "ε2": 24}, "dip_in_reflectance": {"wavelength_nm": 400, "reflectance_percent": 45}, "interband_ε2": {"0.5 eV": 34, "0.75 eV": 38, "1 eV": 39, "1.25 eV": 31, "1.5 eV": 29, "2 eV": 24, "3 eV": 12, "5 eV": 5.5}, "colour_CIELAB": {"L*": 80, "a*": -2, "b*": 4, "C*": 4}, "sunlight_absorbed_by_an_opaque_piece_percent": 43, "daylight_through_a_10_nm_film_percent": 20, "width_of_hyperbolic_range_eV": 0.0, "absorption_of_a_small_sphere_in_water_um2_per_um3": {"400 to 700 nm": 15, "700 to 1350 nm": 4.4}, "mean_interband_ε2_from_800_to_2500_nm": 34}, "structure": {"cell": {"a": 3.245, "b": 13.608, "c": 4.371}, "sites": [["Ti", "4c", 0, 0.0818, 0.25], ["Ti", "4c", 0, 0.7577, 0.25], ["Zn", "4c", 0, 0.4163, 0.25]], "relaxed_in": "r²SCAN", "starting_structure": "a calculated one from the Open Quantum Materials Database"}, "ground_state": {"method": "r²SCAN", "program": "dft", "energy_above_hull_meV_per_atom": 50, "magnetic_order": "ferromagnetic"}, "notes_on_the_results": {"notes": ["The free electrons' plasma energy is 2.88 eV (3.8 along a, 1.4 along b and 2.9 along c). The plasmon is given for light polarised along a, where the crystal conducts best. That polarisation's ε₁ first rises through zero at 0.61 eV, but with an ε₂ of 40 that is too damped to count as a plasmon. The lowest zero that is sharp, or has little loss, is the plasmon at 15.71 eV. By axis, the lowest plasmons are: none under 8 eV (a zero at 0.61 eV is too damped) along a, none under 8 eV (a zero at 0.11 eV is too damped) along b and 5.51 eV (a zero at 0.55 eV is too damped) along c.", "Up to 8 eV, the mean ε₂ of the transitions between bands has local peaks of 40 at 0.9 eV and 8.9 at 6.6 eV. For light polarised along a, the ε₂ of the transitions between bands is already over 1 at 0.3 eV, the lowest energy that is looked at, so no onset is given. A clear window, in which it stays under 1 just above the plasmon, is looked for only where the plasmon lies under 5 eV.", "At 633 nm, by axis, ε is 0.94 + 24i along a, −2.3 + 25i along b and 2.6 + 25i along c. Depending on the polarisation, it reflects 56% along a, 59% along b and 55% along c, a contrast of 3 points by the unrounded values.", "The absorption of a small sphere of it in water has no strong, clear peak between 0.5 and 5 eV, but rises to 79 μm² per μm³ by 5 eV. The sphere's plasmon needs ε₁ near −3.5 and a small ε₂.", "From 1.81 eV to 2.33 eV, ε₁ is negative for one polarisation and positive for another, and that is the widest of several such stretches. But to count as hyperbolic it has to be larger in size than ε₂ in both, and no such range is 0.05 eV wide. Within that stretch it comes nearest at 1.96 eV, where ε is 0.92 + 24i along a, −2.3 + 25i along b and 2.6 + 25i along c.", "The remaining notes are on the crystal's structure and ground state.", "The crystal lies 50 meV per atom above another structure of this formula, one from the Materials Project in space group I4/mmm."]}, "run_times": {"this_property": ["r²SCAN single point with independent-particle optics (6 atoms, 960 k-points, 88 bands, k·p interpolation between the k-points, spin-polarised): 3.7 min on 4 vCPUs (Intel Xeon)."]}}